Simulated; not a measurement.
{"subject": "Diffusion of one Pb adatom on Ta(110)", "series": ["Adatoms on Ta(110), in which the adatom changes", "Pb adatoms on metals' bcc (110) faces, in which the substrate's metal changes"], "substrate": "The cell has Ta₆₄ and one adatom, in 11.41 × 11.41 Å at 109°, and is 22.5 Å high. It was cut from the bcc crystal (a = 3.294 Å in r²SCAN+rVV10), with close-packed rows along x, and its lowest 32 atoms are held. The clean slab was relaxed in each semilocal method, also from one random shake, which found nothing lower by over 0.02 eV. No other reconstruction was tried, whatever the real face does.", "method": {"r²SCAN+rVV10": "Plane-wave PAW in the DFT code, with a cutoff of 450 eV (the middle of a smooth one), 3 × 3 k-points centred on Γ, Gaussian smearing of 0.15 eV extrapolated to zero, and a dipole correction. Sites and saddles were run without spin, unless a test of each found a lower magnetic state. Each site and saddle is converged to 0.03 eV/Å on DFT's own forces, and each saddle's DFT curvature along its path is negative or nearly zero, unless a doubt says otherwise. Forces had an SCF tolerance of 1e-6 eV an atom, which is looser than the default. Each energy had the default, and the program's search for lower electronic states.", "PBEsol": "Converged in the same way at its own lattice constant (-0.4%), with a cutoff of 420 eV. Its points began at r²SCAN+rVV10's, and it had no search of its own for other sites or paths.", "RPBE": "Converged in the same way at its own lattice constant (+1.4%), with a cutoff of 420 eV. Its points began at r²SCAN+rVV10's, and it had no search of its own for other sites or paths.", "search": "The learned potential PET-MAD-S v1.6.0 and then PET-OMAD-S v1.0.0, corrected to this case's 14 r²SCAN+rVV10 points, proposed the structures. From 6 unlike places it found 1 site and traced 2 paths between sites, and 5 exchanges with one surface atom, of which DFT followed the lowest if it came within about 0.6 eV of the hops. Every energy here is DFT's, but which sites a saddle joins, and the stability of each point in other directions, rest on that corrected potential. An exchange that DFT didn't follow can still end far below the adatom's lowest site.", "left_out": "The energies have no zero-point or thermal part, and no spin–orbit coupling. The cell is neutral, and the surface has no defects but those named."}, "known_errors": ["Against 87 measured barriers on flat faces, mostly of metals, r²SCAN+rVV10's median error is 26% (0.08 eV), more often too high than too low, which misses our mark of 20%. Between cases that share an adatom or a substrate and differ by over 0.1 eV, it has the right order in 169 of 186 pairs, with a mean error of 47% of the mean difference. The measurements have errors too, and those of different laboratories sometimes differ severalfold. On the 67 that all three have, the median errors are 25% in r²SCAN+rVV10, 26% in PBEsol and 19% in RPBE.", "Against 26 measured adsorption energies of metal atoms, nearly all on metals, r²SCAN+rVV10's median error is 26% (0.53 eV; always guessing the measured median gives 15%), and it binds too strongly in 21. That misses our mark of 10%.", "A harder search from other starts, begun on another potential, was made for 24 random cases of this sort. It changed none of 31 barriers by over 0.03 eV, and 2 more had a value in only one of the searches. Rearranged structures are only met by chance, and it met one over 0.1 eV below the usual search's lowest in 1 of those cases. In one its lowest site was 1.6 eV (20%) higher.", "In 15 random cases on flat metals, two more layers with a finer k-mesh and more vacuum changed barriers by a mean of 0.01 eV (2% of their mean size) and at most 0.03 eV, and adsorption energies by a mean of 0.04 eV (1% or less of their mean size) and at most 0.14 eV. In 1 case the larger cell gave no barrier. In one more the two cells' lowest sites were unlike structures, 2.8 eV apart.", "In 11 random cases on flat metals, a wider cell changed barriers by a mean of 0.01 eV (3% of their mean size) and at most 0.07 eV, and adsorption energies by a mean of 0.04 eV (1% of their mean size) and at most 0.11 eV. In one more the two cells' lowest sites were unlike structures, 1.1 eV apart."], "meanings": "An adsorption energy is from the clean slab and the free atom, and is negative where the atom binds. A barrier for hopping is the highest saddle on the lowest route that was found from the adatom's lowest site to a copy of it, less that site's energy. A structure counts as rearranged, and not as a site, if an atom of the slab has left its place, or if the adatom lies over 2 Å below where it would touch the slab from above (by covalent radii).", "energies_eV": {"barrier for hopping, in the easiest direction": {"r²SCAN+rVV10": 0.126, "PBEsol": 0.151, "RPBE": 0.109}, "adsorption energy": {"r²SCAN+rVV10": -4.023, "PBEsol": -4.103, "RPBE": -3.366}}, "agreement_between_methods": ["The barrier for hopping spans 0.042 eV among these 3 methods, or 33% of their mean size.", "The adsorption energy spans 0.737 eV among these 3 methods, or 19% of their mean size.", "They agree on the sign of each energy that more than one of them gives."], "rates_per_second": {"about": "At 25, 100, 250 and 400 °C, for crossing one copy of that saddle from the site that its barrier counts from, by transition-state theory with no tunnelling or recrossing. Every method takes r²SCAN+rVV10's prefactors, which treat the adatom alone, on a held slab, as a quantum harmonic oscillator. The prefactors haven't been checked against measurements, and an error of 0.1 eV in a barrier changes a rate 49-fold at 25 °C and 5.6-fold at 400 °C.", "hopping, in the easiest direction": {"prefactor": "6.5e11, 6.5e11, 6.5e11, 6.5e11 (from vibrations of 0.5, 1.2 and 2.5 THz at the site, and 0.8 and 2.8 THz across the saddle)", "note": "The barrier is under 3 kT from 250 °C in r²SCAN+rVV10 and RPBE, and from 400 °C in PBEsol. The motion is then no longer by separate hops, and the rate is only a scale.", "r²SCAN+rVV10": "4.8e9, 1.3e10, 4.0e10, 7.4e10", "PBEsol": "1.8e9, 5.9e9, 2.3e10, 4.8e10", "RPBE": "9.3e9, 2.2e10, 5.8e10, 9.9e10", "fastest_over_slowest": "5.1, 3.7, 2.5, 2.1"}}, "routes_in_r²SCAN+rVV10": {"barrier for hopping, in the easiest direction": "Routes of this height span the whole plane. On the corrected potential one of them has 1 move, of 2.9 Å, and advances by (-2.9, 0.0) Å."}, "sites_and_saddles_in_r²SCAN+rVV10": {"lowest site": {"place": "a long bridge (the lattice's own site)", "nearest_neighbours_A": "2 Ta at 2.97, 2 Ta at 3.34", "height_over_the_clean_slab's_outermost_atom_A": 2.45, "most_displaced_atom_of_the_slab": "Ta, by 0.04 Å", "adatom's_Bader_charge_e": -0.12, "adatom's_Hirshfeld_moment_muB": 0.0, "change_in_the_work_function_eV": -0.15, "atoms_around_the_adatom_A": "Pb 0.00 0.00 0.00; Ta 0.98 1.37 -2.44; Ta -0.97 -1.38 -2.44; Ta -1.87 1.32 -2.43; Ta 1.87 -1.33 -2.43; Ta 0.00 0.00 -4.66"}, "saddle of the hop": {"energy_over_the_lowest_site_eV": 0.126, "place": "a short bridge", "nearest_neighbours_A": "1 Ta at 2.93, 1 Ta at 2.99", "height_over_the_clean_slab's_outermost_atom_A": 2.55, "most_displaced_atom_of_the_slab": "Ta, by 0.07 Å", "adatom's_Bader_charge_e": -0.03, "adatom's_Hirshfeld_moment_muB": 0.0, "change_in_the_work_function_eV": -0.23, "adatom's_rough_share_of_the_motion_along_the_path": 0.97, "atoms_around_the_adatom_A": "Pb 0.00 0.00 0.00; Ta 1.37 0.00 -2.59; Ta -1.52 0.02 -2.57; Ta 0.37 2.66 -2.49; Ta -0.54 -2.64 -2.49; Ta 2.31 -2.70 -2.52"}}, "clean_surface": {"work_function_eV": {"r²SCAN+rVV10": 4.99, "PBEsol": 4.88, "RPBE": 4.65}, "top_layer's_d_band_centre_from_the_Fermi_level_eV": {"r²SCAN+rVV10": {"Ta": 1.23}}}, "free_atom": {"moment_muB": {"r²SCAN+rVV10": 2.0, "PBEsol": 2.0, "RPBE": 2.0}, "has_fractional_occupations_in": ["PBEsol"]}, "run_times": ["r²SCAN+rVV10 relaxation of a bulk metal in the DFT code (1 atoms): 12 s on 8 vCPUs (AMD EPYC).", "r²SCAN+rVV10 relaxation of a clean slab (64 atoms): 846 s on 16 vCPUs (AMD EPYC).", "search for sites and paths on the learned potential PET-MAD-S v1.6.0 (65 atoms): 152 s on 8 vCPUs (Intel Xeon).", "r²SCAN+rVV10 single points that steer the search in the DFT code, 3 runs (65 atoms): 11 to 19 s each on one H100.", "search for sites and paths on the learned potential PET-OMAD-S v1.0.0, corrected to the DFT points so far, 2 runs (65 atoms): 156 to 277 s each on 8 vCPUs (AMD EPYC, Intel Xeon).", "r²SCAN+rVV10 points that settle a minimum, and its search for lower states, in the DFT code (65 atoms): 74 s on one H100.", "r²SCAN+rVV10 points that settle a saddle, and its search for lower states, in the DFT code (65 atoms): 68 s on one H100.", "r²SCAN+rVV10 single point of a clean slab, with the search for lower states, in the DFT code (64 atoms): 767 s on 16 vCPUs (AMD EPYC).", "r²SCAN+rVV10 states of a free atom in the DFT code (1 atoms): 122 s on 8 vCPUs (AMD EPYC).", "r²SCAN+rVV10 single points for the adatom's vibrations in the DFT code, 2 runs (65 atoms): 30 to 31 s each on one H100.", "PBEsol relaxation of a bulk metal in the DFT code (1 atoms): 8 s on 8 vCPUs (AMD EPYC).", "PBEsol relaxation of a clean slab, 2 runs (64 atoms): 30 to 420 s each on 16 vCPUs (AMD EPYC).", "PBEsol single point of a clean slab, with the search for lower states, in the DFT code (64 atoms): 391 s on 16 vCPUs (AMD EPYC).", "PBEsol states of a free atom in the DFT code (1 atoms): 67 s on 8 vCPUs (AMD EPYC).", "PBEsol points that settle a minimum, and its search for lower states, in the DFT code (65 atoms): 30 s on one H100.", "PBEsol points that settle a saddle, and its search for lower states, in the DFT code (65 atoms): 36 s on one H100.", "RPBE relaxation of a bulk metal in the DFT code (1 atoms): 9 s on 8 vCPUs (AMD EPYC).", "RPBE relaxation of a clean slab, 2 runs (64 atoms): 38 to 529 s each on 16 vCPUs (AMD EPYC).", "RPBE single point of a clean slab, with the search for lower states, in the DFT code (64 atoms): 413 s on 16 vCPUs (AMD EPYC).", "RPBE states of a free atom in the DFT code (1 atoms): 34 s on 8 vCPUs (AMD EPYC).", "RPBE points that settle a minimum, and its search for lower states, in the DFT code (65 atoms): 36 s on one H100.", "RPBE points that settle a saddle, and its search for lower states, in the DFT code (65 atoms): 68 s on one H100."]}